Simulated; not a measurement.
{"formula": "NiPdSi2", "space_group": "P2_1/m", "property": "plasma frequency and Fermi velocity", "method": {"name": "r²SCAN", "program": "The DFT code and BoltzTraP2 26.3.1", "known_error": "In our tests on 28 metals, its plasma frequencies missed the measured ones by 13% in the median and were mostly too high, most of all in the magnets Fe and FeSn, at 1.7 and 2.6 times the measured."}, "notes": ["BoltzTraP2 interpolated the bands from 3724 irreducible k-points. The sums over the Fermi surface are at 300 K, without spin–orbit coupling. The plasma frequency is Drude's, unscreened. All electrons are taken to have one mean free path λ, which isn't calculated. Correlations that make electrons heavier are left out."], "caution": "The crystal's structure or ground state is in some doubt; see the notes after the results.", "structure": {"cell": {"a": 5.359, "b": 3.41, "c": 5.86, "beta": 90.45}, "sites": [["Ni", "2e", 0.0071, 0.25, 0.3098], ["Pd", "2e", 0.5031, 0.25, 0.1958], ["Si", "2e", 0.1587, 0.25, 0.9208], ["Si", "2e", 0.704, 0.25, 0.578]], "relaxed_in": "r²SCAN", "starting_structure": "an ordered model of a disordered alloy, made by putting other elements into a structure from the Materials Project or the Crystallography Open Database and relaxing it with the learned potential PET-OMat"}, "values": {"plasma_frequency_eV": 5.18, "rms_fermi_velocity_1e5_m_per_s": 6.72, "resistivity_times_mean_free_path_1e-16_ohm_m2": 13.2, "lowest_plasma_frequency_eV": 4.87, "highest_plasma_frequency_eV": 5.35, "resistivity_times_mean_free_path_along_best_axis_1e-16_ohm_m2": 11.7, "resistivity_times_mean_free_path_along_worst_axis_1e-16_ohm_m2": 15.2}, "ground_state": {"method": "r²SCAN", "program": "dft", "energy_above_hull_meV_per_atom": 38, "magnetic_order": "none"}, "notes_on_the_results": {"notes": ["The plasma frequency is 5.35 eV along b, 5.31 at 6° from a and 4.87 at 6° from the normal to the ab plane, with a root mean square of 5.18.", "The resistivity times λ is 11.7 × 10⁻¹⁶ Ω m² at 4° from a, 13.1 along b and 15.2 at 4° from the normal to the ab plane, with a harmonic mean of 13.2.", "The remaining notes are on the crystal's structure and ground state.", "Another structure of this formula, one from the Materials Project in space group Pmc2_1, lies 9 meV per atom below the crystal."]}, "run_times": {"this_property": ["r²SCAN single point with band energies, 9 runs (8 atoms, 400 k-points): from 7 s (bands at 200 k-points) to 15 s (bands at 1,242 k-points) on 16 vCPUs (AMD EPYC), summing to 96 s.", "BoltzTraP2, band interpolation and Boltzmann transport, 3 runs (8 atoms, 4 bands): from 6 s (200 irreducible k-points) to 10 s (1,330 irreducible k-points) on 4 vCPUs (AMD EPYC), summing to 24 s.", "BoltzTraP2, band interpolation and Boltzmann transport (8 atoms, 4 bands, 3,724 irreducible k-points): 33 s on 32 vCPUs (AMD EPYC).", "Together these used 45 vCPU-minutes."]}}